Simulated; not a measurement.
{"formula": "MnSe2", "space_group": "Pa-3", "property": "the gap and the moments in HISS, a hybrid with two range separations", "method": {"name": "a middle-range hybrid, starting from the crystal as relaxed in r²SCAN", "program": "dft", "run_in": "HISS", "in_general": "HISS has exact exchange only at middle range (Lucero et al., 2012). Spin–orbit coupling and zero-point motion are left out. Allowing for those, in our tests it usually beat HSE06 in main-group semiconductors above 1.5 eV (tetrahedral ones mostly within 0.3), copper and silver halides, and wide-gap ionic crystals, though there it stays too narrow. Narrower gaps were too wide, and transition-metal oxides' by up to 3 eV. The DFT code gives the levels and the moments, and our own scripts find the band edges among them.", "caveats": ["The authors of HISS fitted its three parameters partly to the band gaps of a small set of solids, and this crystal may have been among them."]}, "notes": ["The DFT code calculated the crystal as relaxed in r²SCAN, with no atom moved and in its magnetic order, in HISS, which has exact exchange only at middle range, on PBE: at most 36%, where two electrons are 0.8 Å apart, and none where they meet or are far apart."], "structure": {"cell": {"a": 6.407}, "sites": [["Mn", "4a", 0, 0, 0], ["Se", "8c", 0.3924, 0.3924, 0.3924]], "relaxed_in": "r²SCAN", "starting_structure": "a measured one from the Crystallography Open Database"}, "values": {"band_gap_by_HISS_in_eV": 2.09, "excess_of_the_least_direct_gap_over_the_band_gap_by_HISS_in_eV": 0.22}, "notes_on_the_results": {"notes": ["Band gap (HISS): 2.09 eV, indirect. The least direct gap is 2.31 eV. That is in the zone of the magnetic cell, which is twice as large as the crystal's primitive cell and folds its bands. r²SCAN's own gap is 0.77 eV, and its least direct gap is 1.02 eV.", "Moments in HISS: Mn 4.51 (4.34 before) μB, with a net moment of 0.00 μB per formula unit."]}, "run_times": {"this_calculation": ["HISS single point with band energies (24 atoms, 18 k-points, bands at 8 k-points, spin-polarised): 25 min on 32 vCPUs (Intel Xeon)."]}}